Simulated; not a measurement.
{"formula": "ZrTe3O8", "space_group": "Ia-3", "property": "elastic stiffness", "method": {"name": "r²SCAN, from the stresses under small strains with the atoms relaxed, at 0 K", "program": "dft", "known_error": "In our tests of r²SCAN on semiconductors and insulators without moments, the bulk modulus was typically 6% from the measured one (167 crystals), and the shear modulus 4%, mostly too high (57)."}, "notes": ["The values leave out spin–orbit coupling.", "The remaining notes are on the crystal's structure and ground state.", "The gap in r²SCAN is typically 20 to 30% too narrow, by our tests.", "With spin–orbit coupling a gap in r²SCAN is usually too narrow, so it needn't be nearer the real one than the gap without."], "caution": "Some of these results are doubtful; see the notes after them.", "structure": {"cell": {"a": 11.391}, "sites": [["Zr", "8a", 0, 0, 0], ["Te", "24d", 0.203, 0, 0.25], ["O", "16c", 0.1667, 0.1667, 0.1667], ["O", "48e", 0.0637, 0.1394, 0.5996]], "relaxed_in": "r²SCAN", "starting_structure": "a measured one from the Crystallography Open Database"}, "values": {"bulk_modulus_GPa": null, "shear_modulus_GPa": null, "young_modulus_GPa": null, "poisson_ratio": null, "elastically_stable": null, "elastic_constants_GPa": null, "density_g_per_cm3": 5.41}, "ground_state": {"method": "r²SCAN", "program": "dft", "energy_above_hull_meV_per_atom": 0, "magnetic_order": "none"}, "notes_on_the_results": {"notes": ["A strain of about 1% moves atoms by up to 0.27 Å, and that cell ends about 4 meV per atom below the relaxed crystal. So the crystal is unstable, or only a small barrier keeps it from a lower structure, and there are no reliable elastic constants. Atoms of the site Te move furthest, one of them roughly along b, under the strain ε₃ = +1%, ε₆ = −1.5%.", "A linear fit to the stresses all the same gives, in GPa, C₁₁ = 85.3, C₁₂ = −2.7, C₄₄ = 1.8 (atoms relaxed under strains of about 1%). Hill's mean of those gives a bulk modulus of 26.6 GPa and a shear modulus of 10.8 GPa. These numbers may be far off, and don't count as results.", "That fit includes the lower structure's stress, so its numbers aren't this crystal's.", "The remaining notes are on the crystal's structure and ground state.", "The ground state's band edges weren't searched for again with spin–orbit coupling, so its gap with that may be too wide."]}, "run_times": {"this_property": ["r²SCAN relaxation in a fixed cell for the elastic constants, 2 runs (48 atoms, 3×3×3 k-mesh, 9 steps): 60 to 79 s each on 16 vCPUs (AMD EPYC)."]}}